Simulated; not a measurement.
{"formula": "MgTe", "space_group": "P6_3mc", "property": "effective masses", "method": {"name": "r²SCAN+rVV10 without spin–orbit coupling or phonons, as the bare bands' conductivity masses, averaged over each edge's carriers at 300 K", "program": "The DFT code and BoltzTraP2 26.3.1", "known_error": "In our tests against HSE06 with spin–orbit coupling, r²SCAN's mean masses were 8% off for the electrons of 12 semiconductors and 13% off for the holes of nine, which were mostly too light."}, "notes": ["A carrier's mass is the harmonic mean over directions.", "The distance to the next band is the least at one k-point, among the states within 0.1 eV of the edge.", "Spin–orbit coupling on its heavy atoms can change the masses markedly.", "The remaining notes are on the crystal's structure and ground state.", "The gap in r²SCAN+rVV10 is typically 20 to 30% too narrow, by our tests.", "With spin–orbit coupling a gap in r²SCAN+rVV10 is usually too narrow, so it needn't be nearer the real one than the gap without."], "structure": {"cell": {"a": 4.559, "c": 7.426}, "sites": [["Mg", "2b", "1/3", "2/3", 0], ["Te", "2b", "1/3", "2/3", 0.3762]], "relaxed_in": "r²SCAN+rVV10", "starting_structure": "a measured one from the Crystallography Open Database"}, "values": {"electron_mass_mₑ": 0.2, "electron_masses_by_direction_mₑ": {"in the ab plane": 0.21, "along c": 0.19}, "electron_density_of_states_mass_mₑ": 0.19, "effective_density_of_conduction_states_at_300_K_per_cm3": 2.2e+18, "conduction_bottom_at": "Γ", "distance_to_the_next_conduction_band_eV": 0.35, "hole_mass_mₑ": 1.5, "hole_masses_by_direction_mₑ": {"in the ab plane": 1.6, "along c": 1.2}, "hole_density_of_states_mass_mₑ": 2.9, "effective_density_of_valence_states_at_300_K_per_cm3": 1.2e+20, "valence_top_at": "Γ", "distance_to_the_next_valence_band_eV": 0.0}, "ground_state": {"method": "r²SCAN+rVV10", "program": "dft", "energy_above_hull_meV_per_atom": 0, "magnetic_order": "none"}, "notes_on_the_results": {"notes": ["Three bands meet at the valence top."]}, "run_times": {"this_property": ["r²SCAN+rVV10 single point with band energies, 5 runs (4 atoms, 75 k-points): from 3 s (bands at 1 k-point) to 10 s (bands at 155 k-points) on 4 vCPUs (AMD EPYC), summing to 27 s.", "r²SCAN+rVV10 single point with band energies, 2 runs (4 atoms, 75 k-points, bands at 320 k-points): 9 to 13 s each on 16 vCPUs.", "BoltzTraP2, band interpolation and Boltzmann transport (4 atoms, 7 bands, 245 irreducible k-points): 32 s on 4 vCPUs (AMD EPYC).", "Together these used 9.8 vCPU-minutes."]}}